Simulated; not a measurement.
{"material": "Pm-3n Nb₃Sn(100) on Pa-3 PdAs₂(100)", "family": "joints between two conductors", "design": {"substrate": "PdAs2", "film": "Nb3Sn", "fit": 1}, "method": "One abrupt interface between two stoichiometric slabs in vacuum, at 0 K, with the film strained to the substrate. Indices are on the axes of each space group's standard setting. Each crystal was relaxed beforehand in r²SCAN+rVV10 in VASP. The learned potential PET-MAD ranked its faces and endings, and with D3 chose the arrangement, and but for magnetic metals and some other magnets set the film's thinning and inner displacements and each slab's far face, which DFT holds as they are. r²SCAN+rVV10 in our DFT code (PAW, 480 eV, dipole correction) relaxed up to 6 Å on each side of the interface, and the same atoms of each slab alone, for up to three pairs of endings. The values are those of the pair with the highest work of separation less the cost of its two cuts, which is the potential's less what the bare slabs gain in DFT.", "check_against_measurements": {"summary": "The works were compared with published values for 30 pairs. The 6 pairs of solid elements, whose values rest on estimated surface energies, were 0.27 J/m² off (root mean square), but the 24 of a metal on a carbide, nitride or boride, mostly measured as liquid drops and then raised by 28% (the median by which the solid metals' calculated surface energies exceed their liquids' measured surface tensions), were 1.3 J/m² too high on average, and their differences hardly beat predicting none (1.15 against 1.26 J/m²). The work functions of 41 faces, nearly all of elements, were 0.31 eV off, and 0.11 eV too low on average. Works between other compounds, and the distance, are unchecked. About a fifth of the library was added after this comparison: most of its magnets, ordered alloys and semimetals, every crystal of over 24 atoms, and those with Pr, Nd or a noble gas.", "properties": {"work of separation": {"bar": "missed, with an error in a change of 1.18 J/m², against a bar of 0.45 and 1.44 for predicting no change", "least_change_taken_as_resolved": "1.45 J/m²"}, "contact potential": {"bar": "missed, with an error in a change of 0.41 eV, against a bar of 0.30 and 0.82 for predicting no change", "least_change_taken_as_resolved": "0.45 eV"}}}, "warnings": ["Nothing tests how far the two crystals would react in time, or whether this interface could be grown. Other faces, endings or oxygen contents can give very different values."], "caution": "Some of these results are doubtful; see the notes after them.", "substrate": {"formula": "PdAs2", "space_group": "Pa-3", "lattice_lengths_A": [6.01, 6.01, 6.01], "face": "(100)", "cells_in_the_ending": 1, "outer_planes_before_relaxing": "As₂, Pd₂ at 0.7 Å, As₂ at 1.4 Å", "on_the_relaxed_bare_face": "each element's outermost atom lies at a depth of 0.0 Å for As and 0.8 Å for Pd", "bare_work_function_eV": 5.15}, "film": {"formula": "Nb3Sn", "space_group": "Pm-3n", "lattice_lengths_A": [5.291, 5.291, 5.291], "face": "(100)", "cells_in_the_ending": 1, "outer_planes_before_relaxing": "Nb, Nb₂Sn at 1.3 Å, Nb at 2.6 Å", "on_the_relaxed_bare_face": "each element's outermost atom lies at a depth of 0.0 Å for Nb and 1.0 Å for Sn", "note": "The lattice lengths are the unstrained crystal's, and the bare levels the strained film's.", "bare_work_function_eV": 3.67}, "fit": "5 cells of Nb₃Sn(100) on 4 of PdAs₂(100), with [012] along [010], in 144.5 Å² and 196 atoms; the film is strained by +1.6% and +1.6% in the plane and −1.2% along its normal", "values": {"work_of_separation_J_per_m2": 2.98, "shortest_distance_across_A": 2.54, "contact_potential_eV": -1.48}, "standard_errors": {}, "definitions": {"work_of_separation_J_per_m2": "The energy to part the interface into two relaxed slabs, with the film still strained.", "shortest_distance_across_A": "The shortest distance between an atom of the substrate and one of the film.", "contact_potential_eV": "The film's work function less the substrate's, on the bare faces that join."}, "search": ["the learned potential PET-MAD, with D3's dispersion, relaxed 32 placings of 2 pairs of endings, and has a work of separation of 3.24 J/m² for this one", "PdAs₂ ends, before relaxing and in one cell of its face, in As₂, Pd₂ at 0.7 Å, As₂ at 1.4 Å", "Nb₃Sn ends, before relaxing and in one cell of its face, in Nb, Nb₂Sn at 1.3 Å, Nb at 2.6 Å"], "other_endings": ["in the same DFT with Nb₃Sn ending in Nb₂Sn, Nb at 1.3 Å, Nb₂Sn at 2.6 Å, which ranks 0.52 J/m² behind: contact potential −0.89 eV and work of separation 2.49 J/m², with a bare work function of 4.26 eV for Nb₃Sn and Nb–As nearest across (its joined cell's furthest atom, of As, moved 0.36 Å)"], "bonding": "shortest distance across 2.54 Å (Nb–As, the film's atom first); contacts within 1.17 times their covalent radii and 0.7 Å of both atoms' shortest: Nb–As 20.1 per nm² at 2.54–3.12 Å, Nb–Pd 8.3 per nm² at 2.59–3.25 Å, Sn–As 2.1 per nm² at 2.81–3.01 Å", "structure": {"cell_A": [[12.02, 0.0, 0.0], [0.0, 12.02, 0.0], [0.0, 0.0, 38.4]], "symbols": "As As Pd Pd As As As As Pd Pd As As As As Pd Pd As As As As Pd Pd As As As As Pd Pd As As As As Pd Pd As As As As Pd Pd As As As As Pd Pd As As As As Pd Pd As As As As Pd Pd As As As As Pd Pd As As As As Pd Pd As As As As Pd Pd As As As As Pd Pd As As As As Pd Pd As As As As Pd Pd As As Nb Nb Sn Nb Nb Nb Sn Nb Nb Nb Sn Nb Nb Nb Sn Nb Nb Nb Sn Nb Nb Nb Sn Nb Nb Nb Sn Nb Nb Nb Sn Nb Nb Nb Sn Nb Nb Nb Sn Nb Nb Nb Sn Nb Nb Nb Sn Nb Nb Nb Sn Nb Nb Nb Sn Nb Nb Nb Sn Nb Nb Nb Sn Nb Nb Nb Sn Nb Nb Nb Sn Nb Nb Nb Sn Nb Nb Nb Sn Nb Nb Nb Sn Nb Nb Nb Sn Nb Nb Nb Sn Nb Nb Nb Sn Nb Nb Nb Sn Nb", "substrate_atoms": 96, "positions_from_the_learned_potential_A": [[3.78, 3.87, 7.5], [5.23, 0.87, 7.5], [11.97, 3.07, 8.25], [3.05, 0.06, 8.25], [2.32, 2.39, 8.72], [0.68, 5.4, 8.72], [3.71, 5.3, 10.48], [5.3, 2.3, 10.48], [0.01, 12.01, 11.16], [3.0, 3.0, 11.15], [2.3, 0.7, 11.84], [0.71, 3.71, 11.84], [3.68, 3.76, 13.48], [5.27, 0.77, 13.37], [0.01, 3.02, 14.17], [3.0, 0.05, 14.16], [2.32, 2.35, 14.9], [0.65, 5.34, 14.93], [3.64, 5.46, 16.7], [5.35, 2.36, 16.33], [11.87, 12.01, 17.2], [3.09, 3.1, 17.2], [3.67, 0.91, 18.23], [0.68, 3.85, 17.84], [3.78, 9.88, 7.5], [5.23, 6.88, 7.5], [11.97, 9.08, 8.25], [3.05, 6.07, 8.25], [2.32, 8.4, 8.72], [0.68, 11.41, 8.72], [3.71, 11.31, 10.48], [5.3, 8.31, 10.48], [0.01, 6.0, 11.16], [3.0, 9.01, 11.15], [2.3, 6.71, 11.84], [0.71, 9.72, 11.84], [3.69, 9.72, 13.48], [5.29, 6.68, 13.51], [0.01, 9.02, 14.17], [2.98, 6.05, 14.26], [2.32, 8.37, 14.92], [0.69, 11.32, 14.92], [3.93, 11.35, 16.33], [5.3, 8.29, 16.68], [11.73, 6.03, 17.29], [3.08, 9.23, 17.23], [1.46, 7.6, 18.14], [1.53, 10.79, 18.38], [9.79, 3.87, 7.5], [11.24, 0.87, 7.5], [5.96, 3.07, 8.25], [9.06, 0.06, 8.25], [8.33, 2.39, 8.72], [6.7, 5.4, 8.72], [9.72, 5.3, 10.48], [11.31, 2.3, 10.48], [6.02, 12.01, 11.16], [9.01, 3.0, 11.15], [8.31, 0.7, 11.84], [6.72, 3.71, 11.84], [9.72, 3.69, 13.46], [11.36, 0.7, 13.48], [6.03, 3.07, 14.11], [9.04, 11.99, 14.08], [8.33, 2.26, 14.8], [6.69, 5.33, 14.96], [9.58, 5.15, 16.51], [11.36, 2.26, 16.54], [6.26, 0.06, 16.69], [9.05, 2.8, 17.12], [8.46, 0.61, 18.06], [6.52, 3.65, 17.98], [9.79, 9.88, 7.5], [11.24, 6.88, 7.5], [5.96, 9.08, 8.25], [9.06, 6.07, 8.25], [8.33, 8.4, 8.72], [6.7, 11.41, 8.72], [9.72, 11.31, 10.48], [11.31, 8.31, 10.48], [6.02, 6.0, 11.16], [9.01, 9.01, 11.15], [8.31, 6.71, 11.84], [6.72, 9.72, 11.84], [9.72, 9.67, 13.45], [11.31, 6.7, 13.47], [5.98, 8.96, 14.14], [8.99, 5.99, 14.18], [8.3, 8.28, 14.83], [6.74, 11.27, 14.5], [9.68, 11.27, 16.46], [11.23, 8.32, 16.42], [6.04, 5.98, 17.36], [8.98, 9.06, 17.11], [8.07, 7.17, 18.25], [6.8, 9.91, 17.78], [5.52, 4.51, 30.58], [4.26, 1.98, 30.58], [2.48, 4.44, 30.9], [3.69, 6.84, 29.59], [3.71, 3.83, 28.23], [1.27, 5.05, 28.22], [6.1, 5.64, 28.07], [3.69, 6.84, 26.89], [5.49, 4.43, 25.56], [4.3, 2.05, 25.56], [2.49, 4.44, 25.56], [3.7, 6.84, 24.24], [3.68, 3.87, 22.91], [1.3, 5.0, 22.89], [6.1, 5.64, 22.96], [3.69, 6.85, 21.59], [5.55, 4.55, 20.25], [4.33, 2.1, 20.48], [2.57, 4.44, 20.22], [3.8, 6.87, 18.87], [0.71, 6.91, 30.58], [11.47, 4.38, 30.58], [9.7, 6.85, 30.9], [10.9, 9.25, 29.59], [10.92, 6.24, 28.23], [8.49, 7.45, 28.22], [1.29, 8.05, 28.07], [10.9, 9.25, 26.89], [0.68, 6.83, 25.56], [11.51, 4.46, 25.56], [9.7, 6.85, 25.56], [10.9, 9.25, 24.26], [10.94, 6.2, 22.97], [8.5, 7.43, 22.91], [1.28, 8.04, 22.99], [10.93, 9.26, 21.54], [0.74, 6.77, 20.45], [11.54, 4.36, 20.23], [9.89, 6.92, 20.38], [11.34, 9.22, 18.78], [3.12, 11.72, 30.58], [1.86, 9.19, 30.58], [0.08, 11.66, 30.9], [1.29, 2.04, 29.59], [1.3, 11.04, 28.23], [10.89, 0.24, 28.22], [3.69, 0.83, 28.07], [1.29, 2.04, 26.89], [3.09, 11.64, 25.56], [1.9, 9.27, 25.56], [0.09, 11.65, 25.56], [1.25, 2.06, 24.25], [1.28, 11.03, 22.93], [10.85, 0.24, 23.02], [3.67, 0.86, 23.02], [1.27, 2.02, 21.54], [3.01, 11.67, 20.52], [1.91, 9.2, 20.42], [11.85, 11.72, 20.43], [1.32, 1.68, 18.97], [10.33, 2.1, 30.58], [9.07, 11.6, 30.58], [7.29, 2.04, 30.9], [8.5, 4.44, 29.59], [8.52, 1.43, 28.23], [6.08, 2.64, 28.22], [10.9, 3.24, 28.07], [8.5, 4.44, 26.89], [10.3, 2.02, 25.56], [9.11, 11.67, 25.56], [7.3, 2.04, 25.56], [8.51, 4.44, 24.25], [8.51, 1.41, 22.97], [6.05, 2.67, 23.0], [10.88, 3.21, 22.87], [8.52, 4.54, 21.58], [10.2, 2.16, 20.02], [8.94, 11.76, 20.47], [7.29, 2.18, 20.49], [8.66, 4.77, 18.9], [7.92, 9.32, 30.58], [6.66, 6.79, 30.58], [4.89, 9.25, 30.9], [6.1, 11.65, 29.59], [6.11, 8.64, 28.23], [3.68, 9.86, 28.22], [8.5, 10.45, 28.07], [6.1, 11.65, 26.89], [7.89, 9.23, 25.56], [6.71, 6.86, 25.56], [4.9, 9.25, 25.56], [6.1, 11.65, 24.29], [6.09, 8.64, 22.94], [3.66, 9.84, 22.96], [8.51, 10.39, 22.95], [6.11, 11.68, 21.71], [7.94, 9.31, 20.16], [6.69, 6.91, 20.41], [4.87, 9.29, 20.31], [5.97, 11.91, 19.25]], "relaxed_positions_A": [[3.78, 3.87, 7.5], [5.23, 0.87, 7.5], [11.97, 3.07, 8.25], [3.05, 0.06, 8.25], [2.32, 2.39, 8.72], [0.68, 5.4, 8.72], [3.71, 5.3, 10.48], [5.3, 2.3, 10.48], [0.01, 12.01, 11.16], [3.0, 3.0, 11.15], [2.3, 0.7, 11.84], [0.71, 3.71, 11.84], [3.67, 3.74, 13.49], [5.3, 0.75, 13.38], [0.01, 3.0, 14.16], [3.0, 0.03, 14.14], [2.31, 2.32, 14.9], [0.65, 5.33, 14.92], [3.68, 5.47, 16.65], [5.35, 2.38, 16.33], [11.89, 11.99, 17.16], [3.07, 3.12, 17.17], [3.71, 0.91, 18.24], [0.69, 3.9, 17.88], [3.78, 9.88, 7.5], [5.23, 6.88, 7.5], [11.97, 9.08, 8.25], [3.05, 6.07, 8.25], [2.32, 8.4, 8.72], [0.68, 11.41, 8.72], [3.71, 11.31, 10.48], [5.3, 8.31, 10.48], [0.01, 6.0, 11.16], [3.0, 9.01, 11.15], [2.3, 6.71, 11.84], [0.71, 9.72, 11.84], [3.68, 9.7, 13.48], [5.32, 6.65, 13.5], [0.0, 9.01, 14.14], [2.99, 6.04, 14.23], [2.31, 8.35, 14.9], [0.69, 11.31, 14.89], [3.89, 11.35, 16.32], [5.31, 8.28, 16.66], [11.76, 6.06, 17.22], [3.09, 9.22, 17.19], [1.45, 7.61, 18.14], [1.53, 10.78, 18.37], [9.79, 3.87, 7.5], [11.24, 0.87, 7.5], [5.96, 3.07, 8.25], [9.06, 0.06, 8.25], [8.33, 2.39, 8.72], [6.7, 5.4, 8.72], [9.72, 5.3, 10.48], [11.31, 2.3, 10.48], [6.02, 12.01, 11.16], [9.01, 3.0, 11.15], [8.31, 0.7, 11.84], [6.72, 3.71, 11.84], [9.71, 3.68, 13.46], [11.36, 0.69, 13.47], [6.03, 3.04, 14.1], [9.05, 11.97, 14.08], [8.34, 2.24, 14.8], [6.68, 5.3, 14.97], [9.59, 5.14, 16.49], [11.38, 2.28, 16.54], [6.2, 0.06, 16.73], [9.08, 2.8, 17.13], [8.47, 0.64, 18.08], [6.46, 3.65, 18.05], [9.79, 9.88, 7.5], [11.24, 6.88, 7.5], [5.96, 9.08, 8.25], [9.06, 6.07, 8.25], [8.33, 8.4, 8.72], [6.7, 11.41, 8.72], [9.72, 11.31, 10.48], [11.31, 8.31, 10.48], [6.02, 6.0, 11.16], [9.01, 9.01, 11.15], [8.31, 6.71, 11.84], [6.72, 9.72, 11.84], [9.7, 9.65, 13.44], [11.32, 6.69, 13.46], [5.98, 8.94, 14.14], [8.98, 5.97, 14.17], [8.3, 8.26, 14.84], [6.75, 11.25, 14.54], [9.68, 11.27, 16.44], [11.25, 8.37, 16.41], [6.05, 5.98, 17.42], [8.99, 9.06, 17.11], [8.1, 7.17, 18.28], [6.8, 9.89, 17.78], [5.51, 4.49, 30.62], [4.25, 1.96, 30.61], [2.48, 4.42, 30.94], [3.69, 6.82, 29.62], [3.7, 3.81, 28.26], [1.27, 5.03, 28.26], [6.09, 5.62, 28.1], [3.69, 6.82, 26.92], [5.48, 4.4, 25.6], [4.3, 2.03, 25.6], [2.48, 4.42, 25.6], [3.69, 6.82, 24.3], [3.68, 3.85, 22.97], [1.28, 4.97, 22.93], [6.09, 5.62, 22.99], [3.7, 6.85, 21.57], [5.55, 4.55, 20.29], [4.34, 2.09, 20.5], [2.57, 4.41, 20.31], [3.78, 6.84, 18.87], [0.71, 6.89, 30.62], [11.46, 4.36, 30.61], [9.69, 6.82, 30.94], [10.9, 9.23, 29.62], [10.91, 6.21, 28.26], [8.48, 7.43, 28.26], [1.28, 8.02, 28.1], [10.9, 9.22, 26.92], [0.68, 6.81, 25.6], [11.51, 4.43, 25.6], [9.7, 6.82, 25.6], [10.9, 9.23, 24.29], [10.94, 6.19, 23.01], [8.48, 7.39, 22.96], [1.28, 8.01, 23.01], [10.96, 9.24, 21.54], [0.75, 6.73, 20.45], [11.52, 4.34, 20.27], [9.88, 6.88, 20.44], [11.32, 9.2, 18.82], [3.11, 11.7, 30.62], [1.85, 9.17, 30.61], [0.07, 11.63, 30.94], [1.28, 2.01, 29.62], [1.3, 11.02, 28.26], [10.88, 0.22, 28.26], [3.69, 0.81, 28.1], [1.28, 2.01, 26.92], [3.08, 11.62, 25.6], [1.89, 9.24, 25.6], [0.08, 11.63, 25.6], [1.25, 2.03, 24.3], [1.28, 11.02, 22.96], [10.85, 0.21, 23.05], [3.66, 0.83, 23.04], [1.25, 2.0, 21.55], [2.99, 11.64, 20.5], [1.91, 9.19, 20.43], [11.88, 11.7, 20.47], [1.31, 1.65, 18.89], [10.32, 2.08, 30.62], [9.06, 11.57, 30.61], [7.29, 2.02, 30.94], [8.49, 4.42, 29.62], [8.51, 1.4, 28.26], [6.08, 2.62, 28.26], [10.9, 3.22, 28.1], [8.49, 4.42, 26.92], [10.29, 2.0, 25.6], [9.1, 11.65, 25.6], [7.29, 2.02, 25.6], [8.51, 4.43, 24.31], [8.5, 1.41, 23.01], [6.04, 2.63, 23.04], [10.87, 3.2, 22.9], [8.51, 4.53, 21.58], [10.2, 2.11, 20.08], [8.95, 11.77, 20.48], [7.27, 2.14, 20.53], [8.65, 4.75, 18.87], [7.92, 9.29, 30.62], [6.66, 6.77, 30.61], [4.88, 9.23, 30.94], [6.09, 11.63, 29.62], [6.11, 8.62, 28.26], [3.67, 9.83, 28.26], [8.49, 10.43, 28.1], [6.09, 11.63, 26.92], [7.89, 9.21, 25.6], [6.7, 6.84, 25.6], [4.89, 9.23, 25.6], [6.1, 11.64, 24.34], [6.1, 8.62, 22.99], [3.66, 9.81, 22.99], [8.51, 10.37, 22.97], [6.09, 11.64, 21.74], [7.93, 9.3, 20.16], [6.72, 6.91, 20.46], [4.87, 9.28, 20.36], [6.0, 11.87, 19.29]], "largest_force_eV_per_A": 0.062}, "notes_on_the_results": {"warnings": ["The joined cell has rearranged, moving an atom of As in PdAs₂ by 1.5 Å, and another search could end elsewhere."]}, "run_times": ["structure search with the learned potential PET-MAD and D3 (196 atoms): 361 s on 16 vCPUs (AMD EPYC).", "r²SCAN+rVV10 relaxation of a slab in our DFT code, 5 runs (96 to 196 atoms): 149 to 1,095 s each on 16 vCPUs (AMD EPYC, Intel Xeon).", "r²SCAN+rVV10 single point of a slab in our DFT code, 2 runs (196 atoms): 535 to 571 s each on 60 vCPUs (AMD EPYC, Intel Xeon).", "r²SCAN+rVV10 single point of a slab in our DFT code, 3 runs (96 to 100 atoms): 122 to 811 s each on 16 vCPUs (AMD EPYC, Intel Xeon)."]}